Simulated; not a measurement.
{"formula": "ErHO", "space_group": "F-43m", "property": "effective masses", "method": {"name": "r²SCAN without spin–orbit coupling or phonons, as the bare bands' conductivity masses, averaged over each edge's carriers at 300 K", "program": "Our DFT code and BoltzTraP2 26.3.1", "known_error": "We have no test with 4f electrons in the core, and in our tests against HSE06 with spin–orbit coupling, r²SCAN's mean masses were 8% off for the electrons of 12 semiconductors and 13% off for the holes of nine, which were mostly too light."}, "notes": ["The distance to the next band is the least at one k-point, among the states within 0.1 eV of the edge.", "Real 4f levels, which are left out, can lie within the gap, and then take the place of a band edge.", "Coordinates of k are in the reciprocal axes of the conventional cell.", "The remaining notes are on the crystal's structure and ground state.", "Er is calculated as trivalent, with its 4f electrons held in the core, so their moment and levels are left out. Its PAW file is pslibrary's, regenerated with an added f projector that was set by agreement with VASP.", "The gap in r²SCAN is usually too narrow, but the 4f levels that are left out, above all Pr's and Tb's, can really lie inside a wide gap, and make the real one narrower still."], "structure": {"cell": {"a": 5.199}, "sites": [["Er", "4a", 0, 0, 0], ["O", "4c", 0.25, 0.25, 0.25], ["H", "4d", 0.75, 0.75, 0.75]], "relaxed_in": "r²SCAN", "starting_structure": "a calculated one from the Open Quantum Materials Database"}, "values": {"electron_mass_mₑ": 0.63, "electron_density_of_states_mass_mₑ": 2.3, "effective_density_of_conduction_states_at_300_K_per_cm3": 8.7e+19, "conduction_bottom_at": "near k = (0.52, 0, 0)", "distance_to_the_next_conduction_band_eV": 2.95, "hole_mass_mₑ": 1.5, "hole_density_of_states_mass_mₑ": 7.3, "effective_density_of_valence_states_at_300_K_per_cm3": 4.9e+20, "valence_top_at": "near k = (0.37, 0.37, 0.37)", "distance_to_the_next_valence_band_eV": 2.41}, "ground_state": {"method": "r²SCAN", "program": "our DFT code", "energy_above_hull_meV_per_atom": 0, "magnetic_order_without_4f_moments": "none"}, "run_times": {"this_property": ["Our DFT code, r²SCAN single point with band energies, 7 runs (3 atoms, 6×6×6 k-mesh): from 4 s (bands at 56 k-points) to 9 s (bands at 253 k-points) on 4 vCPUs (Intel Xeon), summing to 43 s.", "BoltzTraP2, band interpolation and Boltzmann transport (3 atoms, 2 bands, 620 irreducible k-points): 56 s on 4 vCPUs (Intel Xeon).", "Together these used 6.6 vCPU-minutes."]}}